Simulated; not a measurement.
{"formula": "KCoVCl6", "space_group": "C2", "property": "orbital make-up of the electronic states", "method": {"name": "r²SCAN+U+rVV10 (U = 2.3 eV on Co and 1 eV on V), with Löwdin's projections of the states", "program": "our DFT code", "known_error": "In our tests on eleven compounds of Cr to Ni, VASP's U, which acts on other orbitals than our DFT code's, gave the d states 1 to 9 points more of the valence edge, in one made the lowest empty state another band's, and moved the d states' centre up by up to 0.4 eV and the anion's p down by up to 0.6 in the five where those were compared, while another choice of orbitals often changes a share by 10 to 60% of itself."}, "notes": ["Our DFT code projects the states on free atoms' orbitals, made orthogonal by Löwdin's method, and our own script averages over energy, so counts and shares are approximate.", "A shell's centre is the mean energy of the middle 80% of its filled states, over all its element's atoms, and its marks are the means around their 10% and 90% points. Its count includes its share of the bonds, so a formally empty shell has one too.", "Energies are from the valence-band top, and states are counted down to −12 eV, or −17 for K 3p, V 3d and Cl 3p. A shell may have gaps between its marks, so its centre is a mean and needn't be a level. Weight in a distant band can pull a mark far out, and the centre too.", "The U lowers the filled states of the shell that it acts on and raises the empty ones, so these figures depend on its size.", "The shares of the highest filled and the lowest empty state are means over any states that are degenerate with them. Those within 0.3 eV can differ, since a flatter band nearby can outweigh that state.", "The rest of the states lies in shells that aren't named, such as most elements' outer s, or in no orbital, as between the atoms. Most metals' empty p shells aren't projected on, so their neighbours' counts and shares take in part of that weight.", "The remaining notes are on the crystal's structure and ground state.", "In our tests on five chlorides and bromides, the gap in r²SCAN with a U was up to 1.5 eV too narrow.", "r²SCAN+U+rVV10 can choose the wrong magnetic order, or give one to a crystal that really has none.", "With a U, an order of the d orbitals can distort a crystal far more than it really does."], "caution": "The crystal's structure or ground state is in some doubt; see the notes after the results.", "values": {"filled_shells": {"K 3p": {"electrons_per_atom": 6.0, "centre_eV": -12.06, "lower_mark_eV": -12.1, "upper_mark_eV": -12.0}, "Co 3d": {"electrons_per_atom": 7.2, "centre_eV": -3.26, "lower_mark_eV": -5.1, "upper_mark_eV": -0.9}, "V 3d": {"electrons_per_atom": 3.4, "centre_eV": -1.87, "lower_mark_eV": -5.0, "upper_mark_eV": -0.1}, "Cl 3p": {"electrons_per_atom": 5.6, "centre_eV": -2.48, "lower_mark_eV": -4.2, "upper_mark_eV": -1.1}}, "shares_within_0.3_eV_of_the_valence_band_top_percent": {"V 3d": 63, "Cl 3p": 33, "Co 3d": 3, "the rest": 1}, "shares_within_0.3_eV_of_the_conduction_band_bottom_percent": {"V 3d": 85, "Cl 3p": 12, "Co 3d": 1, "the rest": 2}, "shares_of_the_highest_filled_state_percent": {"V 3d": 54, "Cl 3p": 39, "Co 3d": 6, "the rest": 1}, "shares_of_the_lowest_empty_state_percent": {"V 3d": 87, "Cl 3p": 9, "Co 3d": 1, "the rest": 3}, "other_spins_edge_below_the_valence_band_top_eV": 0.54, "other_spins_edge_above_the_conduction_band_bottom_eV": 1.22, "top_and_bottom_have_opposite_spins": false}, "structure": {"cell": {"a": 6.27, "b": 10.855, "c": 6.785, "beta": 90.62}, "sites": [["K", "2a", 0, 0, 0], ["Co", "2b", 0, 0.6673, 0.5], ["V", "2b", 0, 0.3324, 0.5], ["Cl", "4c", 0.1222, 0.4975, 0.7073], ["Cl", "4c", 0.1803, 0.1879, 0.7044], ["Cl", "4c", 0.1878, 0.8183, 0.7019]], "relaxed_in": "r²SCAN+U+rVV10 (U = 2.3 eV on Co and 1 eV on V)", "starting_structure": "a calculated one from the Alexandria database"}, "ground_state": {"method": "r²SCAN+U+rVV10", "program": "our DFT code", "energy_above_hull_meV_per_atom": 15, "magnetic_order": "ferrimagnetic", "kind_of_order_is_decided_in_this_method": false}, "notes_on_the_results": {"notes": ["The highest energy at which K 3p holds most of the states is −12.00 eV, and the next band begins 6.85 eV above that.", "The remaining notes are on the crystal's structure and ground state.", "The crystal's relaxation began in space group P312 with 9 atoms in the primitive cell, and didn't keep that symmetry.", "The magnetic order is undecided, since the lowest states are too close to rank with confidence.", "The gap depends on the order: in r²SCAN+U+rVV10 and on the same k-points, another state, with opposed spins and no net moment, has a gap that is 0.06 eV wider.", "The electrons with a U may settle in several states, and this is the lowest that a search found in this cell."]}, "run_times": {"this_property": ["Our DFT code, r²SCAN+U+rVV10 single point with density of states (9 atoms, 100 k-points, 800-point k-mesh for the density of states, spin-polarised): 1.8 min on 16 vCPUs (Intel Xeon)."]}}